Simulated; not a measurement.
{"formula": "PbSe", "space_group": "Fm-3m", "property": "band gap under pressure", "method": {"name": "r²SCAN+rVV10, from cells of slightly less and more volume with the shape and atoms relaxed, at 0 K", "program": "dft", "known_error": "In our tests of r²SCAN on nine mostly stiff crystals without moments, the gap's dE/d ln V was on average 1.0 eV from the measured one and its dE/dP 7 meV per GPa, though a soft crystal's error per GPa can be many times that."}, "notes": ["The remaining notes are on the crystal's structure and ground state.", "Without spin–orbit coupling, the gap in r²SCAN+rVV10 of a compound of Pb, Bi or Po can be far wider than the real one, as it is in PbTe and Bi₂Te₃.", "With spin–orbit coupling a gap in r²SCAN+rVV10 is usually too narrow, so it needn't be nearer the real one than the gap without."], "caution": "Some of these results are doubtful; see the notes after them.", "structure": {"cell": {"a": 6.14}, "sites": [["Pb", "4a", 0, 0, 0], ["Se", "4b", 0.5, 0.5, 0.5]], "relaxed_in": "r²SCAN+rVV10", "starting_structure": "a measured one from the Crystallography Open Database"}, "values": {"gap_slope_with_pressure_meV_per_GPa": -63.0, "gap_slope_with_log_volume_eV": 3.41, "least_direct_gap_slope_with_log_volume_eV": 3.41, "hydrostatic_bulk_modulus_GPa": 54.2}, "measured": ["The measured bulk modulus is 47.9 GPa, at 298 K, by neutron diffraction under pressure, on a powder (Knight et al., 2022).", "Another published value of the bulk modulus is 54.1 GPa, at 300 K (quoted by Zhang et al., Physical Review B, 2009).", "Crystals usually soften as they warm, so a modulus that is measured at room temperature tends to lie below the true one at 0 K.", "Measured: bulk modulus 50 GPa.", "Measured: bulk modulus 54 GPa (cubic, from elastic constants).", "Measured: pressure slope of the gap -91 meV/GPa (conduction minimum at L).", "Measured: pressure slope of the gap -80 meV/GPa."], "ground_state": {"method": "r²SCAN+rVV10", "program": "dft", "energy_above_hull_meV_per_atom": 0, "band_gap_eV": 0.57, "band_gap_with_spin_orbit_eV": 0.0, "magnetic_order": "none"}, "notes_on_the_results": {"notes": ["With 2% less and more volume (steps of 0.02 in ln V), and the shape and atoms relaxed, the pressure changes by +1.13 and −1.04 GPa, which is a bulk modulus of 54.2 GPa.", "The r²SCAN+rVV10 gap changes by −70 meV when squeezed and by +66 meV when stretched, so dE/d ln V is 3.41 eV and dE/dP is −63.0 meV per GPa.", "The gap stays direct, so the least direct gap has nearly the same slope.", "Spin–orbit coupling closes the gap in r²SCAN+rVV10, so these values, which leave it out, may be far off.", "The remaining notes are on the crystal's structure and ground state.", "An estimate puts this formula's other structure higher. It rests on a stored DFT result in the DFT code's r²SCAN+rVV10."]}, "run_times": {"this_property": ["r²SCAN+rVV10 relaxation in a fixed cell, 3 runs (2 atoms, 9×9×9 k-mesh, 1 step): 3 to 6 s each on 4 vCPUs, summing to 13 s.", "r²SCAN+rVV10 single point with band energies, 3 runs (2 atoms, 7×7×7 k-mesh, bands at 33 k-points): 2 s each on 4 vCPUs (AMD EPYC), summing to 6 s.", "Together these used 76 vCPU-seconds."]}}